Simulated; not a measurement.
{"formula": "TlBaCeBr6", "space_group": "P-31c", "property": "refractive index and optical absorption", "method": {"name": "r²SCAN+U by independent particles, moved to HSE06's gap, without excitons, local fields, phonons or spin–orbit coupling", "program": "dft", "known_error": "We have no test on magnets, and in our tests on 54 other crystals with direct gaps over 1.2 eV, it missed the refractive index measured below the gap by 3% on average."}, "notes": ["Spin–orbit coupling, which is left out, splits a partly filled f shell, and may change the gap and this spectrum markedly.", "The onsets share the error of HSE06's gap. We have no test on such magnets, and in our tests on 44 magnetic insulators of 3d metals HSE06 missed the measured gap by 0.7 eV on average.", "The remaining notes are on the crystal's structure and ground state.", "In our tests on UO₂, CeO₂ and CeF₃, the gap in r²SCAN+U was about 1 to 3 eV too narrow (against the measured gaps in Chen and Kaltsoyannis, J. Phys. Chem. C 126, 11426, 2022; Lukens et al., Chemical Science, 2023; and Itoh et al., Journal of Luminescence, 2009).", "r²SCAN+U can choose the wrong magnetic order, or give one to a crystal that really has none."], "caution": "Some of these results are doubtful; see the notes after them.", "structure": {"cell": {"a": 8.079, "c": 13.365}, "sites": [["Tl", "2b", 0, 0, 0], ["Ba", "2c", "1/3", "2/3", 0.25], ["Ce", "2d", "2/3", "1/3", 0.25], ["Br", "12i", 0.0284, 0.3719, 0.6271]], "relaxed_in": "r²SCAN+U (U = 1 eV on Ce)", "starting_structure": "a calculated one from the Alexandria database"}, "values": {"refractive_index_at_long_wavelengths": 1.68, "electronic_permittivity": 2.84, "refractive_index_at_589_nm": 1.71, "refractive_index_at_589_nm_by_polarisation": {"across c": 1.72, "along c": 1.68}, "birefringence_at_long_wavelengths": 0.032, "birefringence_at_589_nm": 0.034, "abbe_number": 43, "onset_of_direct_absorption_at_1_per_μm_eV": 5.89, "onset_above_band_gap_eV": 1.26, "onset_of_direct_absorption_at_10_per_μm_eV": 7.07, "direct_absorption_at_589_nm_per_μm": 0, "efficiency_of_an_ideal_solar_cell_0.5_μm_thick_by_direct_absorption_percent": 0.0}, "ground_state": {"method": "r²SCAN+U", "program": "dft", "energy_above_hull_meV_per_atom": 62, "magnetic_order": "ferromagnetic", "kind_of_order_is_decided_in_this_method": false}, "notes_on_the_results": {"notes": ["Every transition is moved up by 2.55 eV, which makes the least direct gap 4.69 eV, as in HSE06. The band gap in HSE06 is 4.63 eV, and without a phonon or the flip of a spin nothing is absorbed between the two.", "The transition across r²SCAN+U's least direct gap, at M, is forbidden or nearly so: its Kane energy 2|p|²/m is under 0.01 eV. The first transition at that point whose mean Kane energy is 1 eV or more lies 2.44 eV higher.", "Direct absorption that is under 1 per μm, but can still matter in a thick piece, begins at the least direct gap of 4.69 eV.", "The polarisations' onsets lie close together: their spread, from where one reaches 1 per μm to where all do, is 0.05 eV.", "Up to 12 eV, the mean ε₂, smoothed by 0.1 eV, has peaks of 5.0 at 8.2 eV and 3.8 at 11.0 eV.", "The shift exceeds the gap that it corrects, so the strength of the absorption near the edge is uncertain. Where that absorption is strong, the index is uncertain too, even at long wavelengths. In a magnet one shift for all transitions is crude, and those within an ion's own shell, which colour many such crystals, are missing. With Tl, spin–orbit coupling could lower the edge by anything from almost nothing to about 1.2 eV, and no value from this spectrum is corrected for that. If p, d or f levels of Tl form a band edge, spin–orbit coupling mixes them, which can brighten a weak or forbidden transition, though not one that parity forbids. r²SCAN+U misplaces the f levels of Ce, so the transitions from or to them are unreliable.", "The remaining notes are on the crystal's structure and ground state.", "The magnetic order is undecided, since the lowest states are too close to rank with confidence. The spins lie 8.1 Å or more apart and hardly couple, so they would be paramagnetic at all but the lowest temperatures."]}, "run_times": {"this_property": ["HSE06 single point with band energies (18 atoms, 12 k-points, bands at 2 k-points, spin-polarised): 5.3 min on 16 vCPUs (Intel Xeon).", "r²SCAN+U single point with independent-particle optics, 2 runs (18 atoms, 75 k-points, spin-polarised): 3.1 min (1 k-point for the optics, 74 empty bands) and 11 min (159 empty bands, k·p interpolation between the k-points) on 16 vCPUs.", "Together these used 5.3 vCPU-hours."]}}